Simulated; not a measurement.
{"formula": "MnCo2InC", "space_group": "P4/mmm", "property": "electric field gradients and quadrupole couplings", "method": {"name": "r²SCAN", "program": "dft", "known_error": "In our tests on 74 crystals, none a known magnet or with a U, 83 quadrupole couplings lay typically 10% from the measured ones, but small ones can be far off, and in four salts with nearly degenerate d orbitals Fe's Mössbauer splittings were mostly 1.6 to 3 times too large."}, "notes": ["The gradients are for atoms at rest. Vzz is the tensor's principal value of largest size. A coupling is the size of eQVzz/h, for the isotope's tabulated quadrupole moment Q (Stone, IAEA, INDC(NDS)-0833, 2021).", "Spin–orbit coupling is left out, which can move the gradients at and beside In. In our tests it moved some heavy elements' by next to nothing, and Bi's in Bi₂Se₃ by over half.", "The gradients are those of the magnetic state, whose order, uneven filling of the orbitals or slight distortion can give a site a gradient or an asymmetry that the structure's symmetry forbids. Where it makes a site's atoms differ, the largest is given. An NQR line leaves out the hyperfine field of that order, which would split it.", "The remaining notes are on the crystal's structure and ground state.", "r²SCAN puts the magnetic metals Cr, Fe and Co too low in energy beside many of their compounds, so one that has been made can seem unstable, most of all where that element is among its competing phases.", "r²SCAN can give a metal moments that are too large, or that the real one lacks, and can choose the wrong order."], "caution": "Some of these results are doubtful; see the notes after them.", "structure": {"cell": {"a": 3.916, "c": 3.938}, "sites": [["Mn", "1a", 0, 0, 0], ["Co", "2e", 0, 0.5, 0.5], ["In", "1c", 0.5, 0.5, 0], ["C", "1b", 0, 0, 0.5]], "relaxed_in": "r²SCAN", "starting_structure": "a calculated one from the Alexandria database"}, "values": {"sites": {"Mn": {"Vzz_1e21_V_per_m2": -10.8, "asymmetry": 0.02, "isotope": "55Mn", "quadrupole_coupling_size_MHz": 86.5, "highest_NQR_line_MHz": 25.9}, "Co": {"Vzz_1e21_V_per_m2": -1.6, "asymmetry": 0.89, "isotope": "59Co", "quadrupole_coupling_size_MHz": 16.3, "highest_NQR_line_MHz": 3.19}, "In": {"Vzz_1e21_V_per_m2": 5.4, "asymmetry": 0.21, "Vzz_axis": "at 50° to its shortest bond (to Co)", "isotope": "115In", "quadrupole_coupling_size_MHz": 101, "highest_NQR_line_MHz": 16.7}, "C": {"Vzz_1e21_V_per_m2": -0.83, "asymmetry": 0.28}}}, "ground_state": {"method": "r²SCAN", "program": "dft", "energy_above_hull_meV_per_atom": 140, "magnetic_order": "antiferromagnetic"}, "notes_on_the_results": {"notes": ["By Löwdin's projections, In's p orbital along the axis of Vzz holds 0.83 electrons, and the two across it 0.90 each on average. These counts move charge from anions to cations, so they compare only between sites with like neighbours, and to about 0.03 electron. In our tests an imbalance of under 0.2 electron followed the gradient poorly.", "At Mn, Co and C, a coarser mesh of k-points may change the gradient by up to a quarter, or by 0.04 × 10²¹ V/m² where it is small.", "Where the asymmetry is near 1, Vzz's sign and axis say little.", "The remaining notes are on the crystal's structure and ground state.", "In its magnetic order, a distortion strains the crystal by up to 1.9%, which is averaged out in the structure that is given."]}, "run_times": {"this_property": ["r²SCAN single point with electric field gradients, 2 runs (10 atoms, spin-polarised): 1.7 min (1,536 k-points) and 4.5 min (15×15×15 k-mesh) on 16 vCPUs (AMD EPYC).", "r²SCAN single point (10 atoms, 9×9×9 k-mesh, spin-polarised): 75 s on 16 vCPUs (AMD EPYC).", "Together these used 2.0 vCPU-hours."]}}